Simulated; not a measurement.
{"property": "hyperfine couplings of a paramagnetic defect, as ESR and ENDOR would see them", "host": "hafnon, HfSiO₄", "formula": "HfSiO4", "defect": "F on a site of O next to P on a site of Si", "symbol": "F_O–P_Si", "charge": -1, "spin_S": "1/2", "method": "Every coupling is calculated by DFT, and not measured, in the plane-wave PAW program VASP 6.6.1 (a patched build), with the tensors as in Szász, Hornos, Marsman and Gali (Phys. Rev. B 88, 075202). Each is under its method's name: the screened hybrid HSE06; DD-PBE0, an unscreened hybrid with a share of 1/ε∞ = 0.269 of exact exchange (with ε∞ from r²SCAN in our DFT code); the meta-GGA r²SCAN; or the GGA PBEsol. With less exact exchange a trapped carrier tends to spread further. The cell has 180 sites, on r²SCAN's lattice from our DFT code, with the Γ point alone, a cutoff of 400 eV and the PAW files F, Hf_sv, O, P_GW and Si_GW. The starting structure and the spin came from an earlier search over sites, shapes and spins, in r²SCAN and HSE06 in our DFT code. HSE06 relaxed it at that spin, aiming at forces under 0.05 eV/Å. Each method was then made self-consistent at that one structure and spin, from HSE06's orbitals. The contact term includes VASP's perturbative term for the core's polarisation at F and O, which VASP finds with a GGA's potential in every method. It leaves out the frozen core's polarisation at Hf, P and Si. No quadrupole coupling is given for Hf, as the field gradient there depends too much on the PAW file or on spin–orbit coupling. The calculation is scalar-relativistic, with no spin–orbit coupling, and so has no g shift and no orbital term. It has no vibrations either. Nuclear spins, moments and abundances are from EasySpin's table, after Stone (IAEA INDC(NDS)-0658 and 0650).", "lab_check": "For nuclei other than transition-metal guests' own, the method passed its check against 73 measured couplings of 45 centres: HSE06's median error in a coupling's size was 7%, with 65 within 30%. DD-PBE0's was 7%, r²SCAN's 10% and PBEsol's 19%. HSE06's median error in 16 measured quadrupole couplings' sizes was 8%, and 58 of 71 centres had the point group of their source's model. Signs weren't checked, and many of the measured values were read from abstracts or from others' tables. Another 8 measured centres have no finished calculation.", "known_error": "In tests in HSE06 on a few centres, the largest coupling of the atom with the most spin changed by up to 7% in a cell twice as large (5 centres, in SiC, AlN, Si₃N₄ and HfO₂), by up to 3% with a higher cutoff and finer grids (9 centres), and by under 1% when relaxed further (10). In the first two of those tests, weaker couplings changed by up to 11% and 6%. All of those were at the Γ point. For five more centres in smaller cells of InGaZnO₄, In₂O₃ and ZnO, three of them at a mean-value point, the higher cutoff and finer grids changed none by over 4%. In narrower gaps the spin reaches further, and the errors are larger: for Se⁺ in Si, in PBEsol, 512 sites on a mesh changed the nearest Si's coupling by about 20%, and a weaker one by over a factor of two. Each PAW file was tested on a few small radicals or free ions, against all-electron X2C in PySCF in the same functional, with the coupling's operator by our own code. Each isotope below has VASP's error in a for the worst test with s-like spin, and for the worst with pure p or d spin, whose a comes from polarisation alone, where there was such a test. Those errors are percentages of the all-electron HSE06 value, and a positive one lies on the side away from zero. With p or d spin, much of r²SCAN's and PBEsol's difference from HSE06 in a is this error in the core's treatment, so b and the atoms' spins compare the functionals more fairly. The field gradients weren't tested in that way. Quadrupole couplings of B, Zn, Ga, Ge and In may be somewhat off. Searching 61 defects again, with three times the random moves, found a lower state at 7 of their 183 stable charges (4%).", "definitions": "Couplings are for H = S·A·I, with the state's whole spin S, and include the sign of the isotope's magnetic moment. The isotropic part a is the contact term. The axial part b is half of the dipolar principal value of largest size, so an axial tensor has a + 2b along its axis and a − b across it. At g = 2, 28.0 MHz splits a line by 1 mT. Vzz is the electric field gradient's principal value of largest size, and η is |Vxx − Vyy|/|Vzz|. In the methods other than HSE06, b and Vzz are from the principal values whose axes lie nearest to HSE06's. An atom's spin is the net spin, in electrons, of all the space that is nearer to it than to any other atom, so a vacancy's is shared among its neighbours. The parts by angular momentum are those within its PAW sphere, which misses much of a diffuse orbital and can take in some of a neighbour's. Places are in Å from the defect's middle. They and the axes are in the Cartesian frame of the primitive cell below. A small v is a vacancy.", "notes": ["In the search this charge was never the lowest, at any Fermi level in the gap, so it would be seen only out of equilibrium, as after light or irradiation."], "structure_in_HSE06": {"in_words": "One F lies on a 3-fold site of O, with 2 Hf at 2.06 to 2.21 Å, 2 O at 2.36 to 2.59 Å and 1 P at 2.65 Å. One P lies 0.95 Å from a 4-fold site of Si, with 3 O at 1.66 to 1.78 Å and 1 Si at 2.45 Å. Those two atoms are 2.65 Å apart.", "atoms_as_element_x_y_z_spin": ["F 0.11 1.08 0.75 0.03", "P -0.11 -1.08 -0.75 0.51", "O 1.18 -0.35 -1.51 0.03", "O 0.44 -1.49 0.80 0.12", "O -1.17 -0.13 -1.81 0.13", "Hf 0.06 3.12 1.07 0.00", "Hf 0.11 -0.23 2.53 0.00", "O 0.06 1.88 2.98 0.00", "Si 0.03 -3.27 -1.85 0.03", "O 0.05 -2.27 -3.18 0.01", "O -1.96 -0.22 2.10 0.01", "O 2.18 -0.13 2.18 0.00", "O 1.27 3.08 -0.84 0.00", "O -1.15 3.06 -0.85 0.00", "O -1.20 -3.70 -0.81 0.00", "O 1.30 -3.58 -0.83 0.01", "Hf 0.02 -0.17 -3.52 0.01", "O 2.13 3.09 1.47 0.00"]}, "spin_on_all_atoms_by_element": {"HSE06": {"F": 0.03, "Hf": 0.05, "O": 0.37, "P": 0.51, "Si": 0.04}, "DD-PBE0": {"F": 0.03, "Hf": 0.04, "O": 0.37, "P": 0.51, "Si": 0.04}, "r²SCAN": {"F": 0.03, "Hf": 0.06, "O": 0.37, "P": 0.5, "Si": 0.04}, "PBEsol": {"F": 0.03, "Hf": 0.09, "O": 0.38, "P": 0.46, "Si": 0.04}}, "isotopes": {"³¹P": {"I": "1/2", "γ/2π_MHz/T": 17.251, "natural_abundance_percent": 100.0, "tests_on_radicals": {"with s-like spin": {"all_electron_a_in_HSE06_MHz": 1159, "VASP's_error_percent": {"HSE06": 2, "r²SCAN": -4, "PBEsol": 3}}, "with pure p spin": {"all_electron_a_in_HSE06_MHz": 131, "VASP's_error_percent": {"HSE06": 14, "r²SCAN": -21, "PBEsol": 31}}, "VASP's_error_in_b_in_HSE06_percent": -1}}, "¹⁹F": {"I": "1/2", "γ/2π_MHz/T": 40.078, "natural_abundance_percent": 100.0, "tests_on_radicals": {"with s-like spin": {"all_electron_a_in_HSE06_MHz": 999, "VASP's_error_percent": {"HSE06": -1, "r²SCAN": 7, "PBEsol": 0}}, "with pure p spin": {"all_electron_a_in_HSE06_MHz": 153, "VASP's_error_percent": {"HSE06": 32, "r²SCAN": 205, "PBEsol": 59}}, "VASP's_error_in_b_in_HSE06_percent": 1}}, "¹⁷O": {"I": "5/2", "γ/2π_MHz/T": -5.774, "Q_barn": -0.0256, "natural_abundance_percent": 0.038, "tests_on_radicals": {"with s-like spin": {"all_electron_a_in_HSE06_MHz": -275, "VASP's_error_percent": {"HSE06": 3, "r²SCAN": 15, "PBEsol": 6}}, "with pure p spin": {"all_electron_a_in_HSE06_MHz": -58.8, "VASP's_error_percent": {"HSE06": 5, "r²SCAN": 69, "PBEsol": 19}}, "VASP's_error_in_b_in_HSE06_percent": 2}}, "²⁹Si": {"I": "1/2", "γ/2π_MHz/T": -8.465, "natural_abundance_percent": 4.6832, "tests_on_radicals": {"with s-like spin": {"all_electron_a_in_HSE06_MHz": -416, "VASP's_error_percent": {"HSE06": 1, "r²SCAN": -5, "PBEsol": 2}}, "with pure p spin": {"all_electron_a_in_HSE06_MHz": -145, "VASP's_error_percent": {"HSE06": 3, "r²SCAN": -15, "PBEsol": 8}}, "VASP's_error_in_b_in_HSE06_percent": -1}}, "¹⁷⁷Hf": {"I": "7/2", "γ/2π_MHz/T": 1.728, "Q_barn": 3.37, "natural_abundance_percent": 18.6, "tests_on_radicals": {"with pure d spin": "none", "with s-like spin": {"all_electron_a_in_HSE06_MHz": 511, "VASP's_error_percent": {"HSE06": 10, "r²SCAN": 10, "PBEsol": 12}}, "VASP's_error_in_b_in_HSE06_percent": -7}}}, "about_the_shells": "No symmetry was imposed on the runs. The approximate point group has those of the crystal's operations that keep the nearby atoms within 0.07 Å (0.2 Å in a flexible network, if its bonds match), and the main spins and their couplings within 15%, in HSE06 or on a mesh if one was run. Spins and tensors are averaged over it, since the supercell and its k-point often have less symmetry than the defect. Where they split like nuclei by more than that, the group found is too low. A shell is the nuclei of one element that lie about as far from the defect's middle and whose principal values match within about 5% of the largest, by symmetry or by chance. Its values are their mean, and its place, neighbours and axis are those of one of them. Only the defect's own atoms, those with the most spin and the most strongly coupled are given, and none that lies nearly as close to the defect's image in the next cell. The values are for one frozen structure, whose spin can be gathered on fewer atoms than ESR finds. A real centre that hops or tunnels between like distortions shows their average, and one on another of the host's sites may differ.", "approximate_point_group": "C1", "shells": [{"nucleus": "³¹P", "count": 1, "role": "the defect's own and the one with the most spin in HSE06", "place_Å": "-0.11 -1.08 -0.75", "neighbours": "3 O at 1.66 to 1.78 Å and 1 Si at 2.45 Å", "spin_on_each_atom": {"HSE06": 0.51, "DD-PBE0": 0.513, "r²SCAN": 0.503, "PBEsol": 0.463}, "spin_in_its_sphere_in_HSE06": {"s": 0.083, "p": 0.253, "d": 0.029}, "isotropic_a_MHz": {"HSE06": 1752, "DD-PBE0": 1766, "r²SCAN": 1795, "PBEsol": 1537}, "axial_b_MHz": {"HSE06": 189, "DD-PBE0": 190, "r²SCAN": 184, "PBEsol": 168}, "principal_values_in_HSE06_MHz": [2130, 1578, 1549], "axis_of_b_in_HSE06": "-0.58 0.59 0.55"}, {"nucleus": "¹⁹F", "count": 1, "role": "the defect's own", "place_Å": "0.11 1.08 0.75", "from_the_nearest_atom_with_the_most_spin_Å": 2.65, "neighbours": "2 Hf at 2.06 to 2.21 Å and 1 O at 2.36 Å", "spin_on_each_atom": {"HSE06": 0.03, "DD-PBE0": 0.03, "r²SCAN": 0.03, "PBEsol": 0.03}, "spin_in_its_sphere_in_HSE06": {"s": 0.002, "p": 0.006}, "isotropic_a_MHz": {"HSE06": 185, "DD-PBE0": 185, "r²SCAN": 200, "PBEsol": 192}, "core's_part_of_a_in_HSE06_MHz": -7.51, "axial_b_MHz": {"HSE06": 18.4, "DD-PBE0": 18.7, "r²SCAN": 19.5, "PBEsol": 17.4}, "principal_values_in_HSE06_MHz": [222, 167, 166], "axis_of_b_in_HSE06": "0.40 0.73 0.55"}, {"nucleus": "¹⁷O", "count": 1, "place_Å": "-1.17 -0.13 -1.81", "from_the_nearest_atom_with_the_most_spin_Å": 1.78, "neighbours": "1 P at 1.78 Å and 2 Hf at 2.04 to 2.08 Å", "spin_on_each_atom": {"HSE06": 0.131, "DD-PBE0": 0.132, "r²SCAN": 0.129, "PBEsol": 0.122}, "spin_in_its_sphere_in_HSE06": {"s": 0.014, "p": 0.091}, "isotropic_a_MHz": {"HSE06": -123, "DD-PBE0": -124, "r²SCAN": -128, "PBEsol": -109}, "core's_part_of_a_in_HSE06_MHz": 14.5, "axial_b_MHz": {"HSE06": -19.8, "DD-PBE0": -20.0, "r²SCAN": -19.8, "PBEsol": -17.6}, "principal_values_in_HSE06_MHz": [-163, -104, -103], "axis_of_b_in_HSE06": "0.26 -0.22 0.94", "quadrupole_coupling_eQVzz/h_MHz": {"HSE06": -3.02, "DD-PBE0": -3.02, "r²SCAN": -2.98, "PBEsol": -2.82}, "η_in_HSE06": 0.93}, {"nucleus": "¹⁷O", "count": 1, "place_Å": "0.44 -1.49 0.80", "from_the_nearest_atom_with_the_most_spin_Å": 1.7, "neighbours": "1 P at 1.70 Å and 2 Hf at 2.11 to 2.16 Å", "spin_on_each_atom": {"HSE06": 0.122, "DD-PBE0": 0.123, "r²SCAN": 0.119, "PBEsol": 0.112}, "spin_in_its_sphere_in_HSE06": {"s": 0.008, "p": 0.082}, "isotropic_a_MHz": {"HSE06": -74.5, "DD-PBE0": -75.6, "r²SCAN": -79.5, "PBEsol": -61.0}, "core's_part_of_a_in_HSE06_MHz": 14.1, "axial_b_MHz": {"HSE06": -18.8, "DD-PBE0": -19.1, "r²SCAN": -18.6, "PBEsol": -16.1}, "principal_values_in_HSE06_MHz": [-112, -56.3, -55.0], "axis_of_b_in_HSE06": "0.72 -0.49 0.48", "quadrupole_coupling_eQVzz/h_MHz": {"HSE06": -3.11, "DD-PBE0": -3.12, "r²SCAN": -3.03, "PBEsol": -2.85}, "η_in_HSE06": 0.83}, {"nucleus": "²⁹Si", "count": 1, "place_Å": "0.03 -3.27 -1.85", "from_the_nearest_atom_with_the_most_spin_Å": 2.45, "neighbours": "4 O at 1.66 to 1.74 Å and 1 P at 2.45 Å", "spin_on_each_atom": {"HSE06": 0.034, "DD-PBE0": 0.034, "r²SCAN": 0.032, "PBEsol": 0.034}, "spin_in_its_sphere_in_HSE06": {"s": 0.004, "p": 0.01, "d": 0.005}, "isotropic_a_MHz": {"HSE06": -34.9, "DD-PBE0": -34.6, "r²SCAN": -36.2, "PBEsol": -38.2}, "axial_b_MHz": {"HSE06": -4.22, "DD-PBE0": -4.23, "r²SCAN": -4.08, "PBEsol": -4.15}, "principal_values_in_HSE06_MHz": [-43.3, -30.7, -30.6], "axis_of_b_in_HSE06": "0.03 0.90 0.43"}, {"nucleus": "¹⁷O", "count": 1, "place_Å": "0.05 -2.27 -3.18", "from_the_nearest_atom_with_the_most_spin_Å": 2.71, "neighbours": "1 Si at 1.66 Å and 2 Hf at 2.11 to 2.12 Å", "spin_on_each_atom": {"HSE06": 0.012, "DD-PBE0": 0.012, "r²SCAN": 0.011, "PBEsol": 0.013}, "spin_in_its_sphere_in_HSE06": {"s": 0.002, "p": 0.007}, "isotropic_a_MHz": {"HSE06": -15.3, "DD-PBE0": -15.4, "r²SCAN": -15.0, "PBEsol": -14.8}, "core's_part_of_a_in_HSE06_MHz": 1.03, "axial_b_MHz": {"HSE06": -1.82, "DD-PBE0": -1.83, "r²SCAN": -1.7, "PBEsol": -1.76}, "principal_values_in_HSE06_MHz": [-19.0, -13.6, -13.4], "axis_of_b_in_HSE06": "-0.03 0.12 0.99", "quadrupole_coupling_eQVzz/h_MHz": {"HSE06": -2.44, "DD-PBE0": -2.44, "r²SCAN": -2.28, "PBEsol": -2.2}, "η_in_HSE06": 0.48}, {"nucleus": "¹⁷O", "count": 1, "place_Å": "1.30 -3.58 -0.83", "from_the_nearest_atom_with_the_most_spin_Å": 2.87, "neighbours": "1 Si at 1.66 Å and 2 Hf at 2.07 to 2.28 Å", "spin_on_each_atom": {"HSE06": 0.015, "DD-PBE0": 0.015, "r²SCAN": 0.015, "PBEsol": 0.016}, "spin_in_its_sphere_in_HSE06": {"s": 0.001, "p": 0.008}, "isotropic_a_MHz": {"HSE06": -12.8, "DD-PBE0": -12.7, "r²SCAN": -13.6, "PBEsol": -13.5}, "core's_part_of_a_in_HSE06_MHz": 1.17, "axial_b_MHz": {"HSE06": -1.91, "DD-PBE0": -1.93, "r²SCAN": -1.83, "PBEsol": -1.79}, "principal_values_in_HSE06_MHz": [-16.6, -11.0, -10.8], "axis_of_b_in_HSE06": "-0.55 0.82 -0.16", "quadrupole_coupling_eQVzz/h_MHz": {"HSE06": 3.24, "DD-PBE0": 3.25, "r²SCAN": 3.0, "PBEsol": 2.88}, "η_in_HSE06": 0.81}, {"nucleus": "¹⁷⁷Hf", "count": 1, "place_Å": "-3.20 -0.20 -2.01", "from_the_nearest_atom_with_the_most_spin_Å": 3.46, "neighbours": "8 O at 2.04 to 2.29 Å", "spin_on_each_atom": {"HSE06": 0.004, "DD-PBE0": 0.004, "r²SCAN": 0.005, "PBEsol": 0.007}, "spin_in_its_sphere_in_HSE06": {"d": 0.004}, "isotropic_a_MHz": {"HSE06": -4.71, "DD-PBE0": -4.73, "r²SCAN": -5.67, "PBEsol": -4.04}, "axial_b_MHz": {"HSE06": -0.19, "DD-PBE0": -0.19, "r²SCAN": -0.19, "PBEsol": -0.29}, "principal_values_in_HSE06_MHz": [-5.09, -4.65, -4.38], "axis_of_b_in_HSE06": "-0.19 0.98 0.07"}], "agreement_between_methods": {"about": "Each is against HSE06. The overlap is 1 − Σ|s − s′|/Σ(|s| + |s′|) over all atoms, and is 1 where their spins are the same. The counts and the mean are over the shells above that have a principal value of 5 MHz or more in HSE06, and the mean is of the changes' sizes, in the principal value whose axis lies nearest to that of HSE06's largest. DD-PBE0 has nearly HSE06's share of exact exchange in this host, so their agreement is little test.", "DD-PBE0": {"overlap_of_the_atoms'_spins": 1.0, "shells_with_the_same_sign_of_a": "8 of 8", "same_strongest_shell": true, "mean_change_in_the_largest_principal_value_percent": 1}, "r²SCAN": {"overlap_of_the_atoms'_spins": 0.98, "shells_with_the_same_sign_of_a": "8 of 8", "same_strongest_shell": true, "mean_change_in_the_largest_principal_value_percent": 5}, "PBEsol": {"overlap_of_the_atoms'_spins": 0.93, "shells_with_the_same_sign_of_a": "8 of 8", "same_strongest_shell": true, "mean_change_in_the_largest_principal_value_percent": 8}}, "host_crystal": {"space_group": "I4_1/amd", "primitive_cell_Å": ["3.2906 3.2906 2.9854", "-3.2906 -3.2906 2.9854", "3.2906 -3.2906 -2.9854"], "supercell_matrix": [[3, 1, 1], [-1, 0, 2], [-2, -3, -2]], "nearest_image_Å": 13.7}, "run_times": ["a rough start in PBEsol or PBEsol+U, an HSE06 relaxation, and the couplings in HSE06 and then in the three other methods, in VASP (180 atoms): 13,182 s on 16 vCPUs (AMD EPYC)."]}